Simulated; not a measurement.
{"formula": "Ca2Ni3O8", "space_group": "C2/m", "property": "quasiparticle band gap", "method": {"name": "G₀W₀ from r²SCAN with the DFT code's correction for the incomplete basis, without phonons or spin–orbit coupling", "program": "The DFT code, with the basis correction from", "known_error": "In our tests on 9 compounds of Fe, Co or Ni, G₀W₀ from r²SCAN with the basis correction and the self-energy's diagonal alone missed 9 measured band gaps by 0.3 eV on average (by 35% in the median) and by 0.4 at worst, and was too wide in 8 and too narrow in 1. Spin–orbit coupling was included in 7 of those tests."}, "notes": ["If the gap lies between d levels of Ni, it is among the least sure in GW, and can change by over 0.5 eV with the functional that GW starts from.", "Coordinates of k are in the reciprocal axes of the conventional cell."], "caution": "The crystal's structure or ground state is in some doubt; see the notes after the results.", "values": {"band_gap_eV": 1.9, "gap_type": "indirect", "valence_top_at": "zone-boundary point k = (1, 0, −0.5)", "conduction_bottom_at": "near k = (0.01, 0.46, −0.46)", "least_direct_gap_eV": 2.06, "least_direct_gap_at": "near k = (0, 0.5, 0.25)", "numerical_error_eV": 0.25, "quasiparticle_weight_at_valence_top": 0.67, "quasiparticle_weight_at_conduction_bottom": 0.67, "gap_between_the_same_states_in_r²SCAN_eV": 1.06, "gap_between_the_same_states_with_bare_exchange_eV": 12.0}, "structure": {"cell": {"a": 10.895, "b": 5.728, "c": 4.875, "beta": 109.3}, "sites": [["Ca", "4i", 0.2767, 0, 0.8336], ["Ni", "2a", 0, 0, 0], ["Ni", "4h", 0, 0.2528, 0.5], ["O", "4i", 0.0944, 0, 0.3994], ["O", "4i", 0.3989, 0, 0.5386], ["O", "8j", 0.0987, 0.2231, 0.8891]], "relaxed_in": "r²SCAN+U (U = 2.4 eV on Ni)", "starting_structure": "a calculated one from the Materials Project"}, "ground_state": {"method": "r²SCAN+U", "program": "dft", "energy_above_hull_meV_per_atom": 29, "band_gap_eV": 1.15, "magnetic_order": "none"}, "notes_on_the_results": {"notes": ["G₀W₀ starts from r²SCAN without the U, whose gap on this structure is 1.04 eV.", "On 96 k-points, with the screening and the empty bands cut off at 100 eV, G₀W₀'s gap is an unconverged 2.12 eV between the final edge states. Extrapolating the mesh, from 48 and 96 points, changes that by 0.00 eV. The DFT code's own correction for the incomplete basis, taken from two further runs on that finer mesh, one without it and one with it and with the program's own choice of bands and screening cutoff, changes it by −0.22 eV. An edge lies between the mesh's points, where the correction is interpolated. The numerical error is about ±0.25 eV, mostly from the basis. The basis's share of that error isn't measured for this crystal, but is taken as 40% of the correction, and at least 0.25 eV.", "The compact d levels of Ni converge very slowly with the basis in GW, so where they form a band edge, the gap rests on the DFT code's correction for that basis, and may be off by a few tenths of an eV.", "As is usual, this G₀W₀ takes only the self-energy's diagonal, and linearises the quasiparticle equation. The weights Z are from the runs without the basis correction.", "The DFT code gives the quasiparticle levels and their correction for the basis, and our own scripts extrapolate them in k-points and interpolate them onto a denser mesh of k-points.", "The remaining notes are on the crystal's structure and ground state.", "Learned potentials relaxed some other structures of this formula and put them higher, and DFT didn't calculate them, so one may still be lower."]}, "run_times": {"this_property": ["G₀W₀@r²SCAN quasiparticle energies with their ground state, 2 runs (13 atoms, 387 bands, 100 eV screening cutoff): 13 s (48 k-points) and 29 s (96 k-points) on 16 vCPUs (AMD EPYC).", "r²SCAN+U single point with band energies (13 atoms, 300 k-points, bands at 34 k-points): 27 s on 4 vCPUs (Intel Xeon Platinum 8488C).", "G₀W₀@r²SCAN quasiparticle energies without the basis correction, with their ground state (13 atoms, 96 k-points, 387 bands, 100 eV screening cutoff): 92 s on 16 vCPUs (Intel Xeon).", "G₀W₀@r²SCAN quasiparticle energies with the basis correction, with their ground state (13 atoms, 96 k-points, 276 bands, 100 eV screening cutoff): 2.1 min on 16 vCPUs (Intel Xeon).", "Together these used 72 vCPU-minutes."]}}